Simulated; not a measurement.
{"formula": "ScIr", "space_group": "Pm-3m", "property": "phonon spectrum", "method": {"name": "harmonic phonons by finite displacements in r²SCAN", "program": "The DFT code for the forces and phonopy 4.13 for the interpolation, with our own scripts for the force constants and sums", "known_error": "In our tests on crystals that r²SCAN makes metals without moments, the entropy at 298 K was typically 2% from the measured one and at worst 13% too low (13 crystals), the highest optical frequency at Γ, without any longitudinal shift, typically 4% and at worst 14% (14), and the zone's boundary wasn't tested."}, "notes": ["The force constants are from frozen waves at 6 distinct wavevectors, on a superlattice that is at least 11 Å across.", "The electrons are smeared by 0.15 eV, which weakens any anomaly that comes from the Fermi surface.", "The sums over the modes are given whether or not the crystal survives to each temperature, and leave out anharmonicity, thermal expansion and the electrons' part.", "The k-points can move a metal's low modes far: in our tests a denser mesh raised one by half in one metal, and made a large imaginary one real in another.", "An instability that the Fermi surface causes between the calculated wavevectors could be missed, as could a weak one to a uniform strain.", "The Debye temperature is that of a Debye spectrum with the same mean frequency, and can lie far from the usual one, which rests on the sound waves.", "The dispersion's lines are in the reciprocal axes of the conventional cell, and run from Γ up to the wave that doubles the primitive cell. A point with * is interpolated, which is least sure for the lowest branches, and can make a real mode imaginary.", "The values leave out spin–orbit coupling."], "structure": {"cell": {"a": 3.212}, "sites": [["Sc", "1a", 0, 0, 0], ["Ir", "1b", 0.5, 0.5, 0.5]], "relaxed_in": "r²SCAN", "starting_structure": "a measured one from the Crystallography Open Database"}, "values": {"has_imaginary_modes": false, "highest_frequency_cm-1": 354, "optical_frequencies_at_gamma_cm-1": [212, 212, 212], "frequencies_at_zone_boundary_cm-1": {"M": [114, 114, 126, 193, 287, 287], "X": [117, 117, 133, 185, 185, 354], "R": [139, 139, 139, 290, 290, 290]}, "dispersion_cm-1": {"(ζ, 0, 0)": {"ζ = 0": [0, 0, 0, 212, 212, 212], "ζ = 1/8*": [37, 37, 59, 209, 209, 237], "ζ = 1/4*": [73, 73, 100, 202, 202, 292], "ζ = 3/8*": [104, 104, 125, 191, 191, 337], "ζ = 1/2": [117, 117, 133, 185, 185, 354]}, "(ζ, ζ, 0)": {"ζ = 0": [0, 0, 0, 212, 212, 212], "ζ = 1/8*": [42, 52, 83, 207, 225, 242], "ζ = 1/4": [77, 95, 124, 197, 253, 284], "ζ = 3/8*": [103, 120, 125, 192, 277, 291], "ζ = 1/2": [114, 114, 126, 193, 287, 287]}, "(ζ, ζ, ζ)": {"ζ = 0": [0, 0, 0, 212, 212, 212], "ζ = 1/8*": [56, 56, 97, 223, 223, 245], "ζ = 1/4*": [101, 101, 126, 247, 247, 274], "ζ = 3/8*": [128, 130, 130, 276, 276, 282], "ζ = 1/2": [139, 139, 139, 290, 290, 290]}}, "density_of_states": {"bin_width_cm-1": 20, "percent_of_modes": [0, 0, 1, 3, 6, 19, 21, 0, 0, 6, 9, 7, 6, 7, 11, 4, 2, 1]}, "mean_frequency_cm-1": 182, "mean_frequency_by_element_cm-1": {"Sc": 247, "Ir": 117}, "debye_temperature_of_the_mean_frequency_K": 349, "widest_gap_cm-1": 46, "branch_groups": [{"branches": 3, "range_cm-1": [0, 139], "kinetic_energy_percent": {"Ir": 96}}, {"branches": 3, "range_cm-1": [185, 354], "kinetic_energy_percent": {"Sc": 96}}], "zero_point_energy_meV_per_atom": 33.8, "vibrational_free_energy_meV_per_atom": {"50 K": 33, "100 K": 30, "200 K": 13, "298 K": -15, "600 K": -143, "1000 K": -372}, "vibrational_entropy_J_per_K_mol_atoms": {"50 K": 2.7, "100 K": 10.0, "200 K": 22.7, "298 K": 31.6, "600 K": 48.4, "1000 K": 61.0}, "isochoric_heat_capacity_J_per_K_mol_atoms": {"50 K": 6.4, "100 K": 14.8, "200 K": 21.3, "298 K": 23.2, "600 K": 24.5, "1000 K": 24.8}, "isochoric_specific_heat_at_298_K_J_per_g_K": 0.195, "mean_on_site_force_constant_N_per_m": {"Sc": 169, "Ir": 167}, "rms_displacement_along_one_axis_at_298_K_Å": {"Sc": 0.064, "Ir": 0.061}, "rms_displacement_along_one_axis_at_0_K_Å": {"Sc": 0.041, "Ir": 0.029}}, "ground_state": {"method": "r²SCAN", "program": "dft", "energy_above_hull_meV_per_atom": 0, "magnetic_order": "none"}, "notes_on_the_results": {"notes": ["The zone's boundary is listed only where a wave doubles the cell. The softest mode there has 95% of its kinetic energy on Ir. Ir moves furthest."]}, "run_times": {"this_property": ["r²SCAN single point (2 atoms, 6,912 k-points): 8 s on 4 vCPUs (AMD EPYC).", "r²SCAN single point, 7 runs: from 17 s (2 atoms, 6,912 k-points) to 55 s (8 atoms, 1,728 k-points) on 16 vCPUs (AMD EPYC), summing to 3.9 min.", "phonopy, phonon spectrum and thermal properties from given force constants (2 atoms): 2 s on 4 vCPUs (AMD EPYC).", "phonopy, phonon density of states from given force constants (2 atoms): 2 s on 4 vCPUs (AMD EPYC).", "phonopy, phonon dispersion from given force constants (2 atoms): 2 s on 4 vCPUs (AMD EPYC).", "Together these used 64 vCPU-minutes."]}}